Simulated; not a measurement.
{"material": "Fm-3m GdSb(100) on P4/nmm ZrSiSe(001)", "family": "joints between two conductors", "design": {"substrate": "ZrSiSe", "film": "GdSb", "fit": 1}, "method": "One abrupt interface between two stoichiometric slabs in vacuum, at 0 K, with the film strained to the substrate. Indices are on the axes of each space group's standard setting. Each crystal was relaxed beforehand in r²SCAN+rVV10 in VASP. The learned potential PET-MAD ranked its faces and endings, and with D3 chose the arrangement, and but for magnetic metals and some other magnets set the film's thinning and inner displacements and each slab's far face, which DFT holds as they are. r²SCAN+rVV10 in our DFT code (PAW, 480 eV, dipole correction) relaxed up to 6 Å on each side of the interface, and the same atoms of each slab alone, for up to three pairs of endings. The values are those of the pair with the highest work of separation less the cost of its two cuts, which is the potential's less what the bare slabs gain in DFT.", "check_against_measurements": {"summary": "The works were compared with published values for 30 pairs. The 6 pairs of solid elements, whose values rest on estimated surface energies, were 0.27 J/m² off (root mean square), but the 24 of a metal on a carbide, nitride or boride, mostly measured as liquid drops and then raised by 28% (the median by which the solid metals' calculated surface energies exceed their liquids' measured surface tensions), were 1.3 J/m² too high on average, and their differences hardly beat predicting none (1.15 against 1.26 J/m²). The work functions of 41 faces, nearly all of elements, were 0.31 eV off, and 0.11 eV too low on average. Works between other compounds, and the distance, are unchecked. About a fifth of the library was added after this comparison: most of its magnets, ordered alloys and semimetals, every crystal of over 24 atoms, and those with Pr, Nd or a noble gas.", "properties": {"work of separation": {"bar": "missed, with an error in a change of 1.18 J/m², against a bar of 0.45 and 1.44 for predicting no change", "least_change_taken_as_resolved": "1.45 J/m²"}, "contact potential": {"bar": "missed, with an error in a change of 0.41 eV, against a bar of 0.30 and 0.82 for predicting no change", "least_change_taken_as_resolved": "0.45 eV"}}}, "known_limit": "Where our DFT code holds a lanthanide's 4f shell in the core, it uses pslibrary's PAW files with an added f projector. That projector was set by agreement with VASP, so a repeat in VASP isn't wholly independent.", "warnings": ["The 4f electrons of Gd are held in the core, as for a trivalent atom, by pslibrary's PAW files with an added f projector that was set by agreement with VASP.", "Nothing tests how far the two crystals would react in time, or whether this interface could be grown. Other faces, endings or oxygen contents can give very different values."], "caution": "Some of these results are doubtful; see the notes after them.", "substrate": {"formula": "ZrSiSe", "space_group": "P4/nmm", "lattice_lengths_A": [3.61, 3.61, 8.538], "face": "(001)", "cells_in_the_ending": 1, "outer_planes_before_relaxing": "Se, Zr at 1.0 Å", "on_the_relaxed_bare_face": "each element's outermost atom lies at a depth of 0.0 Å for Se, 1.1 Å for Zr and 3.3 Å for Si", "bare_work_function_eV": 4.89}, "film": {"formula": "GdSb", "space_group": "Fm-3m", "lattice_lengths_A": [6.228, 6.228, 6.228], "face": "(100)", "cells_in_the_ending": 1, "outer_planes_before_relaxing": "GdSb, GdSb at 3.1 Å", "on_the_relaxed_bare_face": "each element's outermost atom lies at a depth of 0.0 Å for Sb and 0.2 Å for Gd", "note": "The lattice lengths are the unstrained crystal's, and the bare levels the strained film's.", "bare_work_function_eV": 4.11}, "fit": "5 cells of GdSb(100) on 8 of ZrSiSe(001), with [031] along [110], in 104.2 Å² and 136 atoms; the film is strained by +3.7% and +3.7% in the plane and −1.1% along its normal", "values": {"work_of_separation_J_per_m2": 0.47, "shortest_distance_across_A": 3.0, "contact_potential_eV": -0.78}, "standard_errors": {}, "definitions": {"work_of_separation_J_per_m2": "The energy to part the interface into two relaxed slabs, with the film still strained.", "shortest_distance_across_A": "The shortest distance between an atom of the substrate and one of the film.", "contact_potential_eV": "The film's work function less the substrate's, on the bare faces that join."}, "search": ["the learned potential PET-MAD, with D3's dispersion, relaxed 32 placings, and has a work of separation of 0.55 J/m² for this one", "ZrSiSe ends, before relaxing and in one cell of its face, in Se, Zr at 1.0 Å", "GdSb ends, before relaxing and in one cell of its face, in GdSb, GdSb at 3.1 Å", "the potential has no spin, and was given Y in place of Gd"], "other_endings": [], "bonding": "shortest distance across 3.00 Å (Gd–Se, the film's atom first); contacts within 1.17 times their covalent radii and 0.7 Å of both atoms' shortest: Gd–Se 6.7 per nm² at 3.00–3.60 Å", "structure": {"cell_A": [[7.219, 7.219, 0.0], [-7.219, 7.219, 0.0], [0.0, 0.0, 40.32]], "symbols": "Se Zr Si Si Zr Se Se Zr Si Si Zr Se Se Zr Si Si Zr Se Se Zr Si Si Zr Se Se Zr Si Si Zr Se Se Zr Si Si Zr Se Se Zr Si Si Zr Se Se Zr Si Si Zr Se Se Zr Si Si Zr Se Se Zr Si Si Zr Se Se Zr Si Si Zr Se Se Zr Si Si Zr Se Se Zr Si Si Zr Se Se Zr Si Si Zr Se Se Zr Si Si Zr Se Se Zr Si Si Zr Se Gd Sb Gd Sb Gd Sb Gd Sb Gd Sb Gd Sb Gd Sb Gd Sb Gd Sb Gd Sb Gd Sb Gd Sb Gd Sb Gd Sb Gd Sb Gd Sb Gd Sb Gd Sb Gd Sb Gd Sb", "substrate_atoms": 96, "positions_from_the_learned_potential_A": [[-1.81, 3.61, 6.51], [-3.61, 5.42, 7.64], [3.61, 10.83, 9.78], [-1.81, 5.41, 9.78], [-1.8, 3.61, 11.93], [-3.61, 5.41, 12.97], [-1.8, 3.61, 15.13], [-3.61, 5.41, 16.16], [3.6, 10.83, 18.29], [-1.82, 5.42, 18.31], [-1.83, 3.62, 20.41], [-3.7, 5.35, 21.6], [-1.81, 7.22, 6.51], [-3.61, 9.03, 7.64], [-3.61, 7.22, 9.78], [-1.81, 9.02, 9.78], [-1.8, 7.22, 11.93], [-3.61, 9.02, 12.97], [-1.8, 7.22, 15.13], [-3.61, 9.02, 16.16], [-3.62, 7.22, 18.34], [-1.8, 9.01, 18.34], [-1.81, 7.2, 20.49], [-3.62, 9.04, 21.63], [-5.42, 7.22, 6.51], [-0.0, 1.81, 7.64], [7.22, 7.22, 9.78], [1.8, 1.8, 9.78], [-5.41, 7.22, 11.93], [0.0, 1.8, 12.97], [-5.41, 7.22, 15.13], [0.0, 1.8, 16.16], [-7.21, 7.23, 18.31], [1.8, 1.82, 18.33], [-5.43, 7.23, 20.47], [-0.06, 1.89, 21.57], [1.8, 3.61, 6.51], [-0.0, 5.42, 7.64], [-0.0, 3.61, 9.78], [1.8, 5.41, 9.78], [1.8, 3.61, 11.93], [0.0, 5.41, 12.97], [1.8, 3.61, 15.13], [0.0, 5.41, 16.16], [0.0, 3.62, 18.31], [1.81, 5.41, 18.31], [1.8, 3.63, 20.46], [-0.02, 5.39, 21.59], [1.8, 7.22, 6.51], [-0.0, 9.03, 7.64], [-0.0, 7.22, 9.78], [1.8, 9.02, 9.78], [1.8, 7.22, 11.93], [-0.0, 9.02, 12.97], [1.8, 7.22, 15.13], [-0.0, 9.02, 16.16], [-0.01, 7.21, 18.32], [1.8, 9.01, 18.3], [1.82, 7.2, 20.42], [0.07, 8.93, 21.62], [1.8, 10.83, 6.51], [-0.0, 12.63, 7.64], [-0.0, 10.83, 9.78], [1.8, 12.63, 9.78], [1.8, 10.83, 11.93], [-0.0, 12.63, 12.97], [1.8, 10.83, 15.13], [-0.0, 12.63, 16.16], [-0.01, 10.82, 18.32], [1.8, 12.64, 18.32], [1.79, 10.81, 20.41], [0.03, 12.64, 21.59], [-1.81, 10.83, 6.51], [3.61, 5.42, 7.64], [3.61, 3.61, 9.78], [5.41, 5.41, 9.78], [-1.8, 10.83, 11.93], [3.61, 5.41, 12.97], [-1.8, 10.83, 15.13], [3.61, 5.41, 16.16], [-3.6, 10.83, 18.34], [-1.8, 12.63, 18.32], [-1.78, 10.83, 20.48], [3.71, 5.48, 21.59], [5.41, 7.22, 6.51], [3.61, 9.03, 7.64], [3.61, 7.22, 9.78], [5.41, 9.02, 9.78], [5.41, 7.22, 11.93], [3.61, 9.02, 12.97], [5.41, 7.22, 15.13], [3.61, 9.02, 16.16], [3.62, 7.22, 18.29], [-1.81, 1.81, 18.29], [5.44, 7.24, 20.41], [3.62, 9.01, 21.4], [3.53, 9.23, 33.6], [2.08, 12.12, 33.81], [2.09, 12.12, 30.7], [3.53, 9.23, 30.64], [3.53, 9.25, 27.59], [2.1, 12.12, 27.6], [2.13, 12.22, 24.47], [3.52, 9.28, 24.58], [-6.58, 7.79, 33.6], [-0.8, 3.45, 33.81], [-0.8, 3.46, 30.7], [-6.58, 7.79, 30.64], [-6.56, 7.77, 27.6], [-0.81, 3.45, 27.61], [-0.71, 3.43, 24.53], [-6.54, 7.74, 24.6], [2.08, 4.9, 33.6], [0.64, 7.79, 33.81], [0.65, 7.79, 30.7], [2.08, 4.9, 30.64], [2.08, 4.9, 27.6], [0.65, 7.81, 27.62], [0.57, 7.87, 24.54], [2.05, 4.86, 24.61], [-0.81, 10.67, 33.6], [4.97, 6.34, 33.81], [4.98, 6.35, 30.7], [-0.8, 10.68, 30.64], [-0.8, 10.7, 27.58], [4.96, 6.36, 27.62], [4.89, 6.25, 24.55], [-0.89, 10.71, 24.57], [-2.25, 6.34, 33.6], [-3.69, 9.23, 33.81], [-3.68, 9.23, 30.7], [-2.25, 6.35, 30.64], [-2.23, 6.35, 27.58], [-3.69, 9.23, 27.68], [-3.69, 9.21, 24.62], [-2.18, 6.41, 24.56]], "relaxed_positions_A": [[-1.81, 3.61, 6.51], [-3.61, 5.42, 7.64], [3.61, 10.83, 9.78], [-1.81, 5.41, 9.78], [-1.8, 3.61, 11.93], [-3.61, 5.41, 12.97], [-1.8, 3.61, 15.13], [-3.61, 5.41, 16.16], [3.6, 10.84, 18.3], [-1.81, 5.43, 18.33], [-1.82, 3.63, 20.42], [-3.7, 5.36, 21.64], [-1.81, 7.22, 6.51], [-3.61, 9.03, 7.64], [-3.61, 7.22, 9.78], [-1.81, 9.02, 9.78], [-1.8, 7.22, 11.93], [-3.61, 9.02, 12.97], [-1.8, 7.22, 15.13], [-3.61, 9.02, 16.16], [-3.62, 7.23, 18.35], [-1.81, 9.02, 18.35], [-1.81, 7.2, 20.5], [-3.62, 9.04, 21.67], [-5.42, 7.22, 6.51], [-0.0, 1.81, 7.64], [7.22, 7.22, 9.78], [1.8, 1.8, 9.78], [-5.41, 7.22, 11.93], [0.0, 1.8, 12.97], [-5.41, 7.22, 15.13], [0.0, 1.8, 16.16], [-7.2, 7.23, 18.32], [1.81, 1.82, 18.34], [-5.43, 7.23, 20.49], [-0.07, 1.91, 21.61], [1.8, 3.61, 6.51], [-0.0, 5.42, 7.64], [-0.0, 3.61, 9.78], [1.8, 5.41, 9.78], [1.8, 3.61, 11.93], [0.0, 5.41, 12.97], [1.8, 3.61, 15.13], [0.0, 5.41, 16.16], [0.0, 3.61, 18.32], [1.81, 5.4, 18.32], [1.8, 3.63, 20.48], [-0.03, 5.39, 21.62], [1.8, 7.22, 6.51], [-0.0, 9.03, 7.64], [-0.0, 7.22, 9.78], [1.8, 9.02, 9.78], [1.8, 7.22, 11.93], [0.0, 9.02, 12.97], [1.8, 7.22, 15.13], [0.0, 9.02, 16.16], [-0.01, 7.22, 18.33], [1.8, 9.01, 18.31], [1.82, 7.19, 20.43], [0.06, 8.94, 21.65], [1.8, 10.83, 6.51], [-0.0, 12.63, 7.64], [-0.0, 10.83, 9.78], [1.8, 12.63, 9.78], [1.8, 10.83, 11.93], [0.0, 12.63, 12.97], [1.8, 10.83, 15.13], [0.0, 12.63, 16.16], [-0.01, 10.82, 18.33], [1.8, 12.64, 18.33], [1.79, 10.81, 20.43], [0.03, 12.64, 21.62], [-1.81, 10.83, 6.51], [3.61, 5.42, 7.64], [3.61, 3.61, 9.78], [5.41, 5.41, 9.78], [-1.8, 10.83, 11.93], [3.61, 5.41, 12.97], [-1.8, 10.83, 15.13], [3.61, 5.41, 16.16], [-3.6, 10.83, 18.35], [-1.8, 12.62, 18.33], [-1.78, 10.83, 20.5], [3.7, 5.49, 21.63], [5.41, 7.22, 6.51], [3.61, 9.03, 7.64], [3.61, 7.22, 9.78], [5.41, 9.02, 9.78], [5.41, 7.22, 11.93], [3.61, 9.02, 12.97], [5.41, 7.22, 15.13], [3.61, 9.02, 16.16], [3.62, 7.21, 18.31], [-1.8, 1.82, 18.3], [5.44, 7.24, 20.42], [3.61, 9.01, 21.44], [3.52, 9.23, 33.67], [2.08, 12.11, 33.89], [2.09, 12.12, 30.78], [3.53, 9.23, 30.71], [3.53, 9.24, 27.65], [2.09, 12.11, 27.63], [2.12, 12.19, 24.52], [3.53, 9.25, 24.54], [-6.58, 7.78, 33.67], [-0.81, 3.45, 33.89], [-0.8, 3.45, 30.78], [-6.58, 7.78, 30.71], [-6.58, 7.78, 27.65], [-0.81, 3.45, 27.64], [-0.7, 3.43, 24.53], [-6.54, 7.73, 24.59], [2.08, 4.89, 33.67], [0.64, 7.78, 33.89], [0.65, 7.78, 30.78], [2.08, 4.9, 30.71], [2.08, 4.89, 27.66], [0.65, 7.8, 27.66], [0.56, 7.85, 24.58], [2.06, 4.85, 24.6], [-0.81, 10.67, 33.67], [4.97, 6.34, 33.89], [4.98, 6.34, 30.78], [-0.81, 10.67, 30.71], [-0.8, 10.68, 27.65], [4.96, 6.35, 27.66], [4.91, 6.25, 24.58], [-0.88, 10.69, 24.58], [-2.25, 6.34, 33.67], [-3.69, 9.22, 33.89], [-3.69, 9.23, 30.78], [-2.25, 6.34, 30.71], [-2.25, 6.34, 27.64], [-3.7, 9.22, 27.71], [-3.69, 9.21, 24.66], [-2.2, 6.4, 24.57]], "largest_force_eV_per_A": 0.011}, "notes_on_the_results": {"warnings": ["ZrSiSe has few states at its Fermi level, which its faces, strain or doping can therefore move, and it's calculated without spin–orbit coupling.", "GdSb has few states at its Fermi level, which its faces, strain or doping can therefore move, and it's calculated without spin–orbit coupling."]}, "run_times": ["structure search with the learned potential PET-MAD and D3 (136 atoms): 126 s on 16 vCPUs (AMD EPYC).", "r²SCAN+rVV10 relaxation of a slab in our DFT code, 2 runs (40 to 136 atoms): 65 to 1,746 s each on 16 vCPUs (AMD EPYC).", "r²SCAN+rVV10 single point of a slab in our DFT code (136 atoms): 883 s on 60 vCPUs (AMD EPYC).", "r²SCAN+rVV10 relaxation of a slab in our DFT code (96 atoms): 54 s on 16 vCPUs (AMD EPYC).", "r²SCAN+rVV10 single point of a slab in our DFT code (96 atoms): 345 s on 16 vCPUs (Intel Xeon).", "r²SCAN+rVV10 single point of a slab in our DFT code (40 atoms): 402 s on 16 vCPUs (AMD EPYC)."]}